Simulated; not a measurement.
{"molecule": "ZrCl4(SMe2)", "what": "How tetrachloro(dimethyl sulfide)zirconium ionises, takes up an electron and breaks into ions, in the gas", "formula": "C2H6Cl4SZr", "ligands": {"SMe2": "dimethyl sulfide"}, "about": "Each species is calculated as one molecule in vacuum, in its lowest form found. Molecules are chosen to fill series, and some have never been made.", "series": ["The ions of MCl4(SMe2), in the gas", "The ions of Zr(SMe2)X4, in the gas", "The ions of ZrCl4L (L neutral), in the gas", "Ions by the loss of Cl from MCl4(SMe2), in the gas", "Ions by the loss of X from Zr(SMe2)X4, in the gas", "Ions by the loss of Cl from ZrCl4L (L neutral), in the gas", "Ions by the loss of SMe2 from MCl4(SMe2), in the gas", "Ions by the loss of SMe2 from Zr(SMe2)X4, in the gas", "Ions by the loss of L from ZrCl4L (L neutral), in the gas"], "method": {"program": "PySCF 2.15.1, with density fitting. Our own code converges most of its orbitals, by direct minimisation, moves the atoms, and does some of its sums in a faster order.", "structures": "Relaxed in ωB97X-D3(BJ) and def2-TZVP (def2-SVP on C and H past 12 atoms), with core potentials beyond Kr, and with diffuse s and p functions for an anion. Differences of its forces gave the harmonic vibrations. Hirshfeld's charges and spins rest on spherical, spin-restricted Hartree–Fock atoms in their ground configurations, with fractional fillings.", "search": "A neutral's shapes, conformers and spins were searched with the learned potential OrbMol-v2, and then with DFT. Each ion was relaxed in its likely spins, first in def2-SVP, from the neutral's structure, from forms that the potential proposed and, with up to 8 atoms, from stretched and bent ones. It's the lowest form that any start reached, even if its bonds changed. Other isomers weren't searched for, and may lie lower. DFT then also relaxed ZrCl3(SMe2)⁻ from the potential's forms with an S–C bond of the dimethyl sulfide broken. No neutral had such a start, so an affinity to one of those forms includes the energy of its change of bonds. Whatever its spin, such a further form is given only if, with the shared terms, it's over 0.05 eV below the first in ωB97M-V, and below it in another functional too.", "energies": "Differences of single points on those structures, with all electrons and scalar relativity (X2C), in x2c-TZVPPall with diffuse s, p and d functions (on H, x2c-TZVPall with a diffuse s). Each electronic state is the lowest found in ωB97X-D3(BJ), and the other methods start from it. Open shells are unrestricted, and so is a singlet where that was found to lower it. The main method is ωB97M-V, whose VV10 term is added after convergence, and B2GP-PLYP is a double hybrid. Each species has the spin that is lowest in ωB97M-V, unless all three other functionals put another lower. PBE0, and r²SCAN more so, tend to spread a hole or an extra electron too widely, which makes such ions too stable. An anion counts only if it holds its electron, in ωB97M-V and at its own structure, since the energy of one that doesn't depends on the basis.", "shared_terms": "Every method's value includes the same spin–orbit shift, from two-component X2C with Boettger's screening, in a split-valence basis, with 30% exact and 70% non-collinear Slater exchange, whose spin part is scaled where a transition metal's spin would otherwise change. In tests that scaling itself lowered a state by up to 0.14 eV (2% of an ionisation energy), and which states had it isn't recorded. The shift can also miss much of a degenerate level's lowering, which matters most in small radicals of heavy metals. Adiabatic values and thresholds are for 0 K, with the same unscaled zero-point energies. Vertical ones have none. An affinity is positive where the anion lies below the neutral.", "neutrals_whose_search_was_refined_in_PBE0-D3(BJ)_in_dft": ["ZrCl4(SMe2)", "ZrCl4", "Me2S"]}, "checks_against_measurements": ["On 24 measured vertical ionisation energies of transition metals' compounds (d⁰ and d¹⁰ halides and oxides, metallocenes and two carbonyls), ωB97M-V is off by a mean of 0.22 eV (2.3%), which passes the limit of 5% that was set beforehand, as do its trends. It had no case like this one, so this counts as unchecked.", "On 23 measured adiabatic ionisation energies of transition metals' compounds (small oxides, carbonyls, Cp compounds and three monofluorides), ωB97M-V is off by a mean of 0.22 eV (2.9%), which passes the limit of 5% that was set beforehand, as do its trends. It had no case like this one, so this counts as unchecked.", "On 36 measured adiabatic electron affinities of transition metals' compounds (mostly oxides and carbonyls, with only two halides), ωB97M-V is off by a mean of 0.20 eV (9.8%), which passes the limit of 12% that was set beforehand, as do its trends. It had no case like this one, so this counts as unchecked.", "On 14 measured vertical detachment energies (two thirds of them of metal halides' closed-shell anions), ωB97M-V is off by a mean of 0.13 eV (2.7%), but that is too few to judge. It gave no value for 1 more. Its mean signed error is -2.0%, and its largest is 0.22 eV. Its differences between related molecules are 17% off, and 5 of the 5 that are clearly not zero have the right sign. The other methods' mean errors are PBE0-D3(BJ) 11.1% on 14, r²SCAN-D4 15.0% on 14, B2GP-PLYP-D3(BJ) 5.4% on 14, CCSD(T) 1.2% on 14.", "On 16 measured thresholds of dissociative ionisation (of halomethanes, three hydrides and three carbonyls), ωB97M-V is off by a mean of 0.25 eV (2.1%), which passes the limit of 3% that was set beforehand, as do its trends. It had no case like this one, so this counts as unchecked.", "Vertical affinities and the other thresholds have no check of their own."], "check_of_the_search": "120 of these molecules, of up to 25 atoms, were drawn at random and calculated again from other starts, with twice the search. Of 63 main-group ones, 59 kept their ionisation energies and adiabatic affinity within 0.05 eV (about 0.5% of an ionisation energy), and in 1 a value changed by over 0.2 eV or only one search found the ion. Of 57 with a transition metal, 54 kept their ionisation energies and adiabatic affinity within 0.05 eV (about 0.5% of an ionisation energy), and in none a value changed by over 0.2 eV or only one search found the ion.", "check_in_a_second_code": "Psi4 1.11 repeated ωB97M-V's single points for 56 small molecules drawn at random, from its own first guess and with no search for the electronic state. Of 99 adiabatic ionisation energies and affinities, 88 agree within 0.02 eV (about 0.2% of an ionisation energy, or 1% of an affinity), and 9 differ by over 0.1 eV. In 8 of those Psi4's total energies are the higher, as they would be if it stopped in a higher state. The median difference is 0.3 meV. ", "ionisation": {"vertical_ionisation_energy": {"eV": {"ωB97M-V": 10.0, "PBE0-D3(BJ)": 9.7, "r²SCAN-D4": 9.48, "B2GP-PLYP-D3(BJ)": 9.93}, "agreement": "They agree on its sign, and span 0.52 eV (5% of ωB97M-V's).", "of_which_eV": {"spin–orbit": 0.0}}, "adiabatic_ionisation_energy": {"the_ion_is": "loosely held pieces", "eV": {"ωB97M-V": 8.97, "PBE0-D3(BJ)": 8.81, "r²SCAN-D4": 8.71, "B2GP-PLYP-D3(BJ)": 9.01}, "agreement": "They agree on its sign, and span 0.30 eV (3% of ωB97M-V's).", "of_which_eV": {"zero-point": -0.05, "spin–orbit": 0.0}}, "the_ion's_relaxation_from_the_neutral's_structure_in_ωB97M-V_eV": -0.97, "the_orbital_that_is_emptied_in_ωB97M-V": {"percent_on": {"S 3p": 69, "Cl 3p": 16, "H 1s": 9}, "rms_radius_Å": 2.1, "without_that_electron_it_is_a": "doublet"}, "notes": ["ZrCl4(SMe2)⁺ has 1 stretched or broken Zr–S bond (4.15 Å). Without the long bond, its pieces are ZrCl4 (Hirshfeld charge +0.18) and C2H6S (Hirshfeld charge +0.82).", "A spectrum is unlikely to show the adiabatic value, since that form is so unlike the neutral, and a barrier may lie between them."]}, "attachment": {"vertical_electron_affinity": {"eV": {"ωB97M-V": 0.99, "PBE0-D3(BJ)": 0.93, "r²SCAN-D4": 0.8, "B2GP-PLYP-D3(BJ)": 0.81}, "agreement": "They agree on its sign, and span 0.19 eV (19% of ωB97M-V's).", "of_which_eV": {"spin–orbit": 0.01}}, "adiabatic_electron_affinity": {"eV": {"ωB97M-V": 1.46, "PBE0-D3(BJ)": 1.31, "r²SCAN-D4": 1.23, "B2GP-PLYP-D3(BJ)": 1.24}, "agreement": "They agree on its sign, and span 0.23 eV (16% of ωB97M-V's).", "of_which_eV": {"zero-point": 0.03, "spin–orbit": 0.0}}, "anion's_vertical_detachment_energy": {"eV": {"ωB97M-V": 1.79, "PBE0-D3(BJ)": 1.68, "r²SCAN-D4": 1.53, "B2GP-PLYP-D3(BJ)": 1.59}, "agreement": "They agree on its sign, and span 0.26 eV (15% of ωB97M-V's).", "of_which_eV": {"spin–orbit": 0.0}}, "the_ion's_relaxation_from_the_neutral's_structure_in_ωB97M-V_eV": -0.44, "the_extra_electron's_orbital_in_the_relaxed_anion_in_ωB97M-V": {"percent_on": {"Zr 4d": 73, "Cl 3p": 15, "beyond the free atoms' filled and partly filled shells": 11}, "rms_radius_Å": 1.7, "without_that_electron_it_is_a": "singlet"}}, "breaking": {"a_threshold_is": "The least energy that an electron has to bring, for two parts at rest in their lowest forms. An ion can appear later than that, since no barrier or rate of breaking is calculated, and attachment happens only at the molecule's resonances, which aren't calculated either. A negative threshold means that the step gives out energy. To break a bond into neutrals or an ion pair, an electron usually has to excite the molecule first, which can take several eV more than the energy given. Only the breaks that are listed were calculated, and another, such as one within a ligand or the loss of H2 or HX, may need less.", "breaks": [{"parts": [{"species": "ZrCl3(SMe2)", "name": "trichloro(dimethyl sulfide)zirconium", "spins": {"ZrCl3(SMe2)": "doublet", "ZrCl3(SMe2)⁺": "singlet", "ZrCl3(SMe2)⁻": "singlet"}, "in_ωB97M-V_eV": {"adiabatic ionisation energy": 6.18, "adiabatic electron affinity, to ZrCl3(SMe2)⁻ (rearranged)": 3.57}, "notes": ["ZrCl3(SMe2)⁻ has 1 stretched or broken C–S bond (3.99 Å) and 1 new Zr–C contact at a bonding distance (2.23 Å).", "In ωB97M-V a triplet form of ZrCl3(SMe2)⁻ with its dimethyl sulfide whole lies 2.62 eV higher at 0 K, and gives an affinity of 0.95 eV."]}, {"species": "Cl", "name": "chlorine atom", "spins": {"Cl": "doublet", "Cl⁺": "triplet", "Cl⁻": "singlet"}, "in_ωB97M-V_eV": {"adiabatic ionisation energy": 12.99, "adiabatic electron affinity": 3.59}}], "thresholds": [{"bond dissociation energy at 0 K": "ZrCl4(SMe2) → ZrCl3(SMe2) + Cl", "eV": {"ωB97M-V": 4.69, "PBE0-D3(BJ)": 4.66, "r²SCAN-D4": 4.75, "B2GP-PLYP-D3(BJ)": 4.8}, "agreement": "They agree on its sign, and span 0.14 eV (3% of ωB97M-V's).", "of_which_eV": {"zero-point": -0.06, "spin–orbit": -0.04}}, {"dissociative ionisation": "e⁻ + ZrCl4(SMe2) → ZrCl3(SMe2)⁺ + Cl + 2 e⁻", "eV": {"ωB97M-V": 10.87, "PBE0-D3(BJ)": 10.76, "r²SCAN-D4": 10.81, "B2GP-PLYP-D3(BJ)": 10.83}, "agreement": "They agree on its sign, and span 0.11 eV (1% of ωB97M-V's).", "of_which_eV": {"zero-point": -0.04, "spin–orbit": -0.04}, "dissociation_energy_of_ZrCl4(SMe2)⁺_into_these_in_ωB97M-V_eV": 1.9}, {"dissociative ionisation": "e⁻ + ZrCl4(SMe2) → ZrCl3(SMe2) + Cl⁺ + 2 e⁻", "eV": {"ωB97M-V": 17.68, "PBE0-D3(BJ)": 17.64, "r²SCAN-D4": 17.77, "B2GP-PLYP-D3(BJ)": 17.69}, "agreement": "They agree on its sign, and span 0.13 eV (1% of ωB97M-V's).", "of_which_eV": {"zero-point": -0.06, "spin–orbit": -0.01}, "dissociation_energy_of_ZrCl4(SMe2)⁺_into_these_in_ωB97M-V_eV": 8.7}, {"dissociative attachment": "e⁻ + ZrCl4(SMe2) → ZrCl3(SMe2)⁻ (rearranged) + Cl", "eV": {"ωB97M-V": 1.12, "PBE0-D3(BJ)": 1.23, "r²SCAN-D4": 1.18, "B2GP-PLYP-D3(BJ)": 1.14}, "agreement": "They agree on its sign, and span 0.11 eV (10% of ωB97M-V's).", "of_which_eV": {"zero-point": -0.17, "spin–orbit": -0.04}, "dissociation_energy_of_ZrCl4(SMe2)⁻_into_these_in_ωB97M-V_eV": 2.58}, {"dissociative attachment": "e⁻ + ZrCl4(SMe2) → ZrCl3(SMe2) + Cl⁻", "eV": {"ωB97M-V": 1.11, "PBE0-D3(BJ)": 1.14, "r²SCAN-D4": 1.18, "B2GP-PLYP-D3(BJ)": 1.3}, "agreement": "They agree on its sign, and span 0.19 eV (17% of ωB97M-V's).", "of_which_eV": {"zero-point": -0.06, "spin–orbit": 0.0}, "dissociation_energy_of_ZrCl4(SMe2)⁻_into_these_in_ωB97M-V_eV": 2.57}, {"ion pair": "e⁻ + ZrCl4(SMe2) → ZrCl3(SMe2)⁺ + Cl⁻ + e⁻", "eV": {"ωB97M-V": 7.29, "PBE0-D3(BJ)": 7.25, "r²SCAN-D4": 7.24, "B2GP-PLYP-D3(BJ)": 7.32}, "agreement": "They agree on its sign, and span 0.08 eV (1% of ωB97M-V's).", "of_which_eV": {"zero-point": -0.04, "spin–orbit": 0.0}}]}, {"parts": [{"species": "ZrCl4", "name": "zirconium tetrachloride", "spins": {"ZrCl4": "singlet", "ZrCl4⁺": "doublet", "ZrCl4⁻": "doublet"}, "in_ωB97M-V_eV": {"adiabatic ionisation energy": 11.3, "adiabatic electron affinity": 1.69}}, {"species": "Me2S", "name": "dimethyl sulfide", "spins": {"Me2S": "singlet", "Me2S⁺": "doublet"}, "in_ωB97M-V_eV": {"adiabatic ionisation energy": 8.57}, "notes": ["No form of Me2S⁻ was found that holds its electron and lies less than 1 eV above Me2S, in ωB97X-D3(BJ) and without zero-point energy."]}], "thresholds": [{"bond dissociation energy at 0 K": "ZrCl4(SMe2) → ZrCl4 + Me2S", "eV": {"ωB97M-V": 0.77, "PBE0-D3(BJ)": 0.8, "r²SCAN-D4": 0.74, "B2GP-PLYP-D3(BJ)": 0.88}, "agreement": "They agree on its sign, and span 0.14 eV (18% of ωB97M-V's).", "of_which_eV": {"zero-point": -0.06, "spin–orbit": 0.0}}, {"dissociative ionisation": "e⁻ + ZrCl4(SMe2) → ZrCl4⁺ + Me2S + 2 e⁻", "eV": {"ωB97M-V": 12.06, "PBE0-D3(BJ)": 11.91, "r²SCAN-D4": 11.82, "B2GP-PLYP-D3(BJ)": 12.17}, "agreement": "They agree on its sign, and span 0.35 eV (3% of ωB97M-V's).", "of_which_eV": {"zero-point": -0.06, "spin–orbit": 0.0}, "dissociation_energy_of_ZrCl4(SMe2)⁺_into_these_in_ωB97M-V_eV": 3.09}, {"dissociative ionisation": "e⁻ + ZrCl4(SMe2) → ZrCl4 + Me2S⁺ + 2 e⁻", "eV": {"ωB97M-V": 9.34, "PBE0-D3(BJ)": 9.24, "r²SCAN-D4": 9.12, "B2GP-PLYP-D3(BJ)": 9.4}, "agreement": "They agree on its sign, and span 0.28 eV (3% of ωB97M-V's).", "of_which_eV": {"zero-point": -0.1, "spin–orbit": 0.0}, "dissociation_energy_of_ZrCl4(SMe2)⁺_into_these_in_ωB97M-V_eV": 0.36}, {"dissociative attachment": "e⁻ + ZrCl4(SMe2) → ZrCl4⁻ + Me2S", "eV": {"ωB97M-V": -0.92, "PBE0-D3(BJ)": -0.78, "r²SCAN-D4": -0.77, "B2GP-PLYP-D3(BJ)": -0.65}, "agreement": "They agree on its sign, and span 0.27 eV (29% of ωB97M-V's).", "of_which_eV": {"zero-point": -0.09, "spin–orbit": 0.0}, "dissociation_energy_of_ZrCl4(SMe2)⁻_into_these_in_ωB97M-V_eV": 0.54}, {"ion pair": "e⁻ + ZrCl4(SMe2) → ZrCl4⁻ + Me2S⁺ + e⁻", "eV": {"ωB97M-V": 7.64, "PBE0-D3(BJ)": 7.65, "r²SCAN-D4": 7.61, "B2GP-PLYP-D3(BJ)": 7.87}, "agreement": "They agree on its sign, and span 0.26 eV (3% of ωB97M-V's).", "of_which_eV": {"zero-point": -0.13, "spin–orbit": 0.0}}]}], "notes": ["In ωB97M-V the lowest dissociative ionisation here is e⁻ + ZrCl4(SMe2) → ZrCl4 + Me2S⁺ + 2 e⁻, at 9.34 eV. It's the lowest in the other methods too.", "In ωB97M-V the lowest dissociative attachment here is e⁻ + ZrCl4(SMe2) → ZrCl4⁻ + Me2S, at -0.92 eV. It's the lowest in the other methods too."]}, "structures": [{"species": "ZrCl4(SMe2)", "spin": "singlet", "in_ωB97X-D3(BJ)": {"parts": [{"part": "Zr", "count": 1, "Hirshfeld_charge_e": 0.53}, {"part": "Cl", "count": 4, "distances_Å": {"Zr–Cl": 2.338}, "Hirshfeld_charge_e": -0.2}, {"part": "SMe2", "count": 1, "distances_Å": {"Zr–S": 2.751}, "Hirshfeld_charge_e": 0.24}], "angles_degrees": {"Cl–Zr–Cl": [99, 116, 121], "Cl–Zr–S": [79, 84, 176]}, "zero_point_energy_eV": 2.277, "atoms_Å": "Zr 0.000 0.000 0.000; Cl 0.813 -2.066 0.730; Cl -1.969 -0.730 -1.051; Cl 1.850 0.690 -1.271; Cl -0.269 1.058 2.078; C 0.100 3.664 -0.333; S -0.940 2.375 -1.022; C -2.488 2.706 -0.178; H 1.108 3.519 -0.743; H -0.283 4.646 -0.641; H 0.131 3.587 0.763; H -2.873 3.685 -0.492; H -2.344 2.676 0.911; H -3.193 1.920 -0.479"}}, {"species": "ZrCl4(SMe2)⁺", "spin": "doublet", "⟨S²⟩_in_ωB97M-V": 0.75, "starts_relaxed": {"by the learned potential": 22, "by DFT": 3}, "in_ωB97X-D3(BJ)": {"parts": [{"part": "Zr", "count": 1, "Hirshfeld_charge_e": 0.66, "Hirshfeld_spin": 0.01}, {"part": "Cl", "count": 2, "distances_Å": {"Zr–Cl": 2.286}, "Hirshfeld_charge_e": -0.1, "Hirshfeld_spin": 0.0}, {"part": "Cl", "count": 1, "distances_Å": {"Zr–Cl": 2.317}, "Hirshfeld_charge_e": -0.14, "Hirshfeld_spin": 0.0}, {"part": "Cl", "count": 1, "distances_Å": {"Zr–Cl": 2.376}, "Hirshfeld_charge_e": -0.13, "Hirshfeld_spin": 0.1}, {"part": "SMe2", "count": 1, "distances_Å": {"Zr–S": 4.15}, "Hirshfeld_charge_e": 0.82, "Hirshfeld_spin": 0.89}], "angles_degrees": {"Cl–Zr–Cl": [102, 110, 111, 112], "Cl–Zr–S": [44, 59, 117, 130]}, "zero_point_energy_eV": 2.223, "atoms_Å": "Zr 0.000 0.000 0.000; Cl -1.124 -1.920 -0.524; Cl 0.293 1.343 -1.866; Cl 1.998 -0.417 1.029; Cl -1.337 1.387 1.391; C -0.632 4.515 -0.050; S -2.083 3.565 -0.418; C -3.251 4.164 0.775; H 0.176 4.154 -0.700; H -0.853 5.573 -0.266; H -0.371 4.397 1.012; H -3.494 5.209 0.520; H -2.816 4.114 1.783; H -4.151 3.539 0.703"}}, {"species": "ZrCl4(SMe2)⁻", "spin": "doublet", "⟨S²⟩_in_ωB97M-V": 0.75, "starts_relaxed": {"by the learned potential": 22, "by DFT": 3}, "in_ωB97X-D3(BJ)": {"parts": [{"part": "Zr", "count": 1, "Hirshfeld_charge_e": 0.29, "Hirshfeld_spin": 0.79}, {"part": "Cl", "count": 1, "distances_Å": {"Zr–Cl": 2.453}, "Hirshfeld_charge_e": -0.37, "Hirshfeld_spin": 0.05}, {"part": "Cl", "count": 2, "distances_Å": {"Zr–Cl": 2.451}, "Hirshfeld_charge_e": -0.32, "Hirshfeld_spin": 0.02}, {"part": "Cl", "count": 1, "distances_Å": {"Zr–Cl": 2.467}, "Hirshfeld_charge_e": -0.33, "Hirshfeld_spin": 0.06}, {"part": "SMe2", "count": 1, "distances_Å": {"Zr–S": 2.769}, "Hirshfeld_charge_e": 0.06, "Hirshfeld_spin": 0.05}], "angles_degrees": {"Cl–Zr–Cl": [97, 107, 108, 136], "Cl–Zr–S": [80, 83, 170]}, "zero_point_energy_eV": 2.245, "atoms_Å": "Zr 0.000 0.000 0.000; Cl 0.868 -2.294 0.035; Cl 2.115 1.107 -0.554; Cl -0.577 0.582 2.327; Cl -2.087 -0.496 -1.185; C -0.005 3.634 0.635; S -0.902 2.570 -0.499; C -2.536 2.663 0.241; H 1.046 3.620 0.318; H -0.401 4.659 0.585; H -0.079 3.232 1.655; H -2.912 3.697 0.198; H -2.493 2.302 1.278; H -3.186 2.001 -0.344"}}], "run_times": ["ωB97X-D3(BJ) relaxations of a neutral species, with its vibrations, and its single points in four functionals and with spin–orbit coupling, and its ions at that structure, its Hartree–Fock orbitals and its dipole in small fields, in PySCF, 3 runs (5 to 14 atoms): 397 to 1,737 s each on 8 vCPUs (AMD EPYC, Intel Xeon).", "search over the ions' shapes, conformers and spins, with the learned potential OrbMol-v2, 4 runs (5 to 14 atoms): 18 to 47 s each on 4 vCPUs (AMD EPYC, Intel Xeon).", "ωB97X-D3(BJ) relaxations of a cation, with its vibrations, and its single points in four functionals and with spin–orbit coupling, in PySCF, 3 runs (5 to 14 atoms): 621 to 2,215 s each on 8 vCPUs (AMD EPYC, Intel Xeon).", "ωB97X-D3(BJ) relaxations of an anion, with its vibrations, and its single points in four functionals and with spin–orbit coupling, in PySCF, 4 runs (5 to 14 atoms): 540 to 3,836 s each on 8 vCPUs (AMD EPYC, Intel Xeon).", "search over shapes, conformers and spins, with the learned potential OrbMol-v2 (13 atoms): 46 s on 4 vCPUs (AMD EPYC).", "ωB97X-D3(BJ) relaxations of a neutral species, with its vibrations, and its single points in four functionals and with spin–orbit coupling, and its ions at that structure, its Hartree–Fock orbitals and its dipole in small fields, in PySCF, 2 runs (1 to 9 atoms): 20 to 157 s each on 4 vCPUs (AMD EPYC).", "ωB97X-D3(BJ) relaxations of a cation, with its vibrations, and its single points in four functionals and with spin–orbit coupling, in PySCF, 2 runs (1 to 9 atoms): 14 to 149 s each on 4 vCPUs (AMD EPYC).", "ωB97X-D3(BJ) relaxations of an anion, with its vibrations, and its single points in four functionals and with spin–orbit coupling, in PySCF (1 atoms): 13 s on 4 vCPUs (AMD EPYC).", "ωB97X-D3(BJ) relaxations of an anion, in PySCF (9 atoms): 109 s on 4 vCPUs (AMD EPYC)."]}